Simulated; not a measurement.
{"material": "amorphous SiO₂/largely crystalline HfO₂ with an oxide layer of 75% Sr and 25% Ho", "family": "dipole layers between amorphous silica and largely crystalline hafnia", "design": {"dopant": "Sr", "codopant": "Ho", "share": 25}, "added_cations_1e14_per_cm2": {"Ho": 1.81, "Sr": 5.44}, "method": "Learned potentials made this structure. NEP89 quenched the two films, and PET-MAD relaxed them, and then, with every mass set to 25 u, melted the middle of the stack at 5000 K, held it at 3200 K for 4.5 ps, cooled it to 1400 K in 9 ps and then to 100 K, and relaxed it. r²SCAN in our DFT code at 500 eV (PAW, Γ point, dipole correction) then relaxed it for up to 12 steps, towards 0.12 eV/Å. Atoms tagged 0 stayed where the potentials put them, and those tagged 2 moved as one body. The undoped stacks' and crystalline oxides' values were calculated beforehand in our DFT code, with the same PAW files. A threshold shift is the vacuum step of a blank, which is the same stack with a layer of HfO₂, less this stack's. The learned potential is poor for open 4f shells, so it melted Y in place of Ho, and only the DFT relaxation tells the two apart. There Ho is trivalent, with its 4f electrons held in the core, so their levels are left out of the gap.", "check_against_measurements": "This method missed its check: for six elements, differences between mean shifts were 0.32 V off, where 0.25 was allowed and predicting no change gives 0.44. That supports a large change's direction, and not its size. The other quantities are unchecked. No measured shift was compared for Ho. Measured with Sr alone, in other stacks: the most negative of five caps of unknown dose (Kirsch et al., Applied Physics Letters, 2008), whose shifts were 0.25 to 0.6 V in size (Sivasubramani et al., VLSI Symposium 2007).", "limits": "There is no silicon channel, gate metal or fixed charge, and the layer was put at the interface by hand. The potentials have no explicit long-range electrostatics. PET-MAD's energies favour large dipoles more than r²SCAN's do, so it probably exaggerates differences between layers. The slab's free faces can set its gap. The melt's height is fixed by an assumed volume for each oxide, which the added thickness mostly repeats.", "note": "This is one small glass. Its step scatters from glass to glass by 0.6 to 1.2 V, depending on the layer, so only the mean of many is a prediction. A state's shares are as our DFT code divides it among the atoms, and another division would give other shares.", "caution": "Some of these results are doubtful; see the notes after them.", "zero_of_the_shifts": "The blank only adds HfO₂ to HfO₂, which should shift nothing, yet its vacuum step lies 0.26 ± 0.05 V from that of the stack with no layer, for an unknown cause. So the zero of these shifts is unsure by about that much, and those from the blank were mostly more negative than the measured ones.", "threshold_shift_of_all_cells_V": {"mean": -0.954, "standard_error": 0.081, "cells": 128, "mean_from_the_stack_with_no_layer": -0.689}, "r2SCAN": {"vacuum_step_hafnia_less_silica_eV": -0.314, "slab_gap_eV": 4.188, "highest_filled_state_shares": {"O": 0.95, "Si": 0.0, "Hf": 0.05, "Sr": 0.0, "Ho": 0.0}, "lowest_empty_state_shares": {"O": 0.63, "Si": 0.28, "Hf": 0.02, "Sr": 0.03, "Ho": 0.05}, "threshold_shift_V": -0.952, "largest_force_left_eV_per_angstrom": 0.118, "dopants": {"Ho": {"effective_coordination_number": 4.75, "oxygen_bond_angstrom": 2.225, "share_of_its_oxygens_on_Si": 0.8, "share_of_its_oxygens_on_Hf": 0.3}, "Sr": {"effective_coordination_number": 5.44, "oxygen_bond_angstrom": 2.51, "share_of_its_oxygens_on_Si": 0.72, "share_of_its_oxygens_on_Hf": 0.4}}, "Si_O_Si_bridges": 39, "oxygens_on_one_Si": 18, "O_O_bonds": 0}, "structure_from_the_learned_potentials": {"cell_angstrom": [10.5, 10.5, 29.0], "elements": "O O Si O O O O O O Si Si O Si Si Si O O O Si O O O Si O O O Si Si O O Si O O O Si O Si O O Si O O O O O Si O Si O Si Si O O Si Si Si O O O O O Si O O O O Si Si O O O O Hf O O Hf Hf O O Hf O O O Hf O O O O O O O O O Hf O O O Hf Hf O O Hf O Hf O O Hf O Hf O Hf O O O Hf O Hf Hf O O O O O Hf Hf O Hf Hf Hf Hf O O O O O O Hf O O O O Hf O O Sr O O Sr Sr O O Sr O O Ho Ho O O Sr Sr O", "tags": "01111011100000101111101111100001011011100010001001100011011011101101010121122121111122211211222211222111122221212111122222112112111111221122222211111111111111111", "positions_angstrom": [[4.499, 5.243, 7.996], [3.067, 5.307, 10.202], [4.975, 3.853, 11.857], [6.25, 8.578, 11.316], [5.748, 2.469, 12.258], [5.368, 9.921, 7.826], [7.725, 8.996, 13.729], [9.393, 2.69, 12.27], [2.883, 6.054, 13.617], [0.792, 3.009, 8.646], [7.914, 2.068, 6.372], [8.447, 5.785, 8.505], [2.76, 0.124, 5.632], [0.438, 2.083, 5.862], [10.301, 9.096, 11.894], [2.792, 8.955, 5.218], [8.95, 6.49, 16.117], [9.094, 9.373, 16.055], [9.18, 5.097, 15.279], [0.143, 8.397, 13.327], [8.88, 0.883, 14.326], [0.823, 3.657, 5.477], [4.615, 8.954, 11.104], [4.665, 10.464, 11.847], [0.742, 8.617, 10.743], [8.98, 5.1, 11.216], [2.4, 3.894, 10.737], [3.788, 9.513, 8.019], [1.086, 4.467, 7.928], [6.609, 2.054, 5.367], [2.963, 7.455, 6.049], [10.064, 0.192, 12.046], [4.731, 3.863, 5.742], [5.967, 1.135, 9.842], [4.637, 5.408, 9.565], [4.02, 1.155, 5.213], [4.312, 6.633, 13.225], [0.78, 1.776, 13.859], [8.718, 8.566, 11.392], [8.201, 5.135, 7.048], [9.337, 1.757, 5.619], [6.716, 5.608, 6.479], [2.12, 2.797, 9.595], [8.079, 3.522, 7.076], [2.84, 0.066, 7.251], [6.01, 0.874, 8.241], [5.308, 4.078, 10.285], [5.057, 2.26, 5.899], [9.622, 5.495, 6.278], [9.847, 3.779, 11.151], [5.862, 1.036, 11.457], [3.342, 8.028, 7.526], [1.396, 0.926, 5.171], [5.08, 5.308, 6.467], [3.83, 2.745, 16.393], [8.046, 10.043, 14.979], [7.493, 1.018, 7.562], [3.994, 7.734, 18.041], [5.184, 5.256, 12.656], [1.676, 6.366, 6.066], [5.578, 6.619, 9.923], [7.466, 9.285, 12.163], [10.03, 3.069, 9.672], [4.261, 6.503, 5.668], [3.865, 9.26, 9.69], [0.295, 7.762, 17.922], [0.707, 5.04, 6.415], [9.941, 1.388, 13.115], [0.707, 1.94, 7.444], [3.376, 3.408, 11.949], [5.08, 1.998, 7.512], [7.249, 0.384, 11.987], [9.093, 4.719, 22.29], [5.538, 10.236, 20.202], [9.11, 2.266, 19.859], [3.842, 2.133, 23.395], [7.342, 2.134, 23.397], [2.408, 3.568, 16.416], [5.591, 6.082, 23.77], [2.122, 8.933, 18.23], [2.137, 10.215, 20.065], [3.936, 10.218, 18.099], [9.06, 7.548, 19.788], [9.035, 9.009, 18.346], [0.338, 8.856, 22.014], [9.094, 3.277, 23.819], [3.841, 8.855, 22.01], [3.854, 4.911, 18.341], [0.379, 2.457, 18.101], [3.846, 6.134, 21.811], [7.245, 5.023, 18.119], [7.298, 10.227, 18.283], [7.336, 8.854, 22.012], [9.086, 9.968, 22.297], [7.34, 6.135, 21.811], [9.087, 0.834, 23.769], [2.065, 5.026, 20.177], [0.314, 6.421, 19.631], [5.589, 9.972, 22.3], [7.346, 3.605, 22.003], [2.091, 3.275, 23.813], [0.354, 1.112, 19.7], [5.582, 2.236, 19.893], [5.635, 3.724, 18.508], [9.05, 5.008, 20.068], [0.342, 6.136, 21.81], [5.594, 4.722, 22.288], [5.59, 0.837, 23.776], [0.338, 7.378, 23.4], [9.108, 10.224, 20.105], [3.84, 7.38, 23.4], [3.88, 2.364, 18.018], [9.086, 8.523, 23.824], [5.654, 4.985, 20.157], [9.131, 3.717, 18.34], [2.079, 7.498, 19.739], [7.342, 6.365, 19.664], [0.34, 2.132, 23.393], [2.089, 6.08, 23.766], [3.844, 3.604, 22.001], [2.09, 0.833, 23.767], [0.338, 0.885, 21.81], [5.596, 7.509, 20.048], [7.377, 1.164, 19.677], [7.336, 7.379, 23.401], [7.187, 7.756, 18.031], [2.032, 3.777, 18.507], [2.089, 9.967, 22.294], [5.6, 8.948, 18.646], [3.83, 6.386, 19.688], [5.105, 7.442, 14.337], [0.325, 10.268, 18.184], [2.141, 2.264, 19.899], [9.309, 3.756, 16.269], [3.848, 0.885, 21.812], [2.09, 8.522, 23.822], [3.825, 1.044, 19.683], [3.654, 1.547, 15.371], [7.337, 0.885, 21.813], [0.342, 3.605, 21.999], [5.587, 8.526, 23.829], [2.094, 4.719, 22.288], [9.09, 6.082, 23.768], [5.592, 3.279, 23.814], [0.859, 0.993, 16.098], [0.387, 4.995, 18.227], [0.068, 5.482, 14.492], [6.52, 6.291, 15.964], [4.249, 9.738, 15.267], [1.942, 9.091, 16.192], [3.9, 7.773, 11.982], [1.843, 3.93, 14.113], [0.972, 4.241, 11.478], [5.207, 3.637, 16.321], [7.738, 6.586, 10.276], [0.177, 7.684, 15.467], [6.64, 0.076, 15.495], [7.792, 4.79, 14.511], [1.435, 6.736, 11.833], [7.196, 2.585, 15.334], [7.355, 2.516, 18.036]]}, "structure_after_r2SCAN": {"cell_angstrom": [10.5, 10.5, 29.0], "elements": "O O Si O O O O O O Si Si O Si Si Si O O O Si O O O Si O O O Si Si O O Si O O O Si O Si O O Si O O O O O Si O Si O Si Si O O Si Si Si O O O O O Si O O O O Si Si O O O O Hf O O Hf Hf O O Hf O O O Hf O O O O O O O O O Hf O O O Hf Hf O O Hf O Hf O O Hf O Hf O Hf O O O Hf O Hf Hf O O O O O Hf Hf O Hf Hf Hf Hf O O O O O O Hf O O O O Hf O O Sr O O Sr Sr O O Sr O O Ho Ho O O Sr Sr O", "tags": "01111011100000101111101111100001011011100010001001100011011011101101010121122121111122211211222211222111122221212111122222112112111111221122222211111111111111111", "positions_angstrom": [[4.499, 5.243, 7.996], [3.116, 5.313, 10.173], [4.983, 3.868, 11.836], [6.277, 8.651, 11.197], [5.784, 2.499, 12.252], [5.368, 9.921, 7.826], [7.847, 8.993, 13.544], [9.39, 2.8, 12.188], [2.861, 6.173, 13.523], [0.792, 3.009, 8.646], [7.914, 2.068, 6.372], [8.447, 5.785, 8.505], [2.76, 0.124, 5.632], [0.438, 2.083, 5.862], [10.368, 9.233, 11.554], [2.792, 8.955, 5.218], [9.158, 6.648, 15.773], [9.323, 9.455, 15.752], [9.325, 5.316, 14.853], [0.245, 8.648, 13.029], [9.08, 0.887, 14.029], [0.823, 3.657, 5.477], [4.636, 9.007, 11.06], [4.698, 10.488, 11.864], [0.754, 8.625, 10.419], [9.066, 5.232, 11.133], [2.434, 3.903, 10.681], [3.788, 9.513, 8.019], [1.086, 4.467, 7.928], [6.609, 2.054, 5.367], [2.963, 7.455, 6.049], [10.128, 0.341, 11.62], [4.731, 3.863, 5.742], [5.938, 1.158, 9.83], [4.688, 5.404, 9.558], [4.02, 1.155, 5.213], [4.302, 6.693, 13.112], [0.961, 1.802, 13.457], [8.755, 8.679, 11.156], [8.201, 5.135, 7.048], [9.337, 1.757, 5.619], [6.716, 5.608, 6.479], [2.133, 2.786, 9.566], [8.079, 3.522, 7.076], [2.84, 0.066, 7.251], [6.01, 0.874, 8.241], [5.344, 4.066, 10.266], [5.057, 2.26, 5.899], [9.622, 5.495, 6.278], [9.873, 3.878, 11.074], [5.876, 1.071, 11.443], [3.342, 8.028, 7.526], [1.396, 0.926, 5.171], [5.08, 5.308, 6.467], [4.09, 2.874, 15.978], [8.231, 10.106, 14.728], [7.493, 1.018, 7.562], [4.284, 7.861, 17.617], [5.148, 5.279, 12.614], [1.676, 6.366, 6.066], [5.649, 6.603, 9.891], [7.528, 9.339, 12.005], [10.01, 3.105, 9.628], [4.261, 6.503, 5.668], [3.852, 9.337, 9.678], [0.563, 7.884, 17.516], [0.707, 5.04, 6.415], [10.073, 1.432, 12.809], [0.707, 1.94, 7.444], [3.395, 3.398, 11.892], [5.08, 1.998, 7.512], [7.29, 0.438, 11.909], [9.376, 4.877, 21.854], [5.806, 10.394, 19.764], [9.396, 2.433, 19.407], [4.124, 2.291, 22.959], [7.624, 2.292, 22.961], [2.705, 3.744, 16.031], [5.873, 6.24, 23.334], [2.39, 9.062, 17.839], [2.418, 10.36, 19.635], [4.191, 10.349, 17.668], [9.341, 7.689, 19.402], [9.314, 9.144, 17.974], [0.62, 9.014, 21.578], [9.377, 3.435, 23.383], [4.124, 9.013, 21.575], [4.147, 5.044, 17.917], [0.664, 2.591, 17.642], [4.128, 6.292, 21.376], [7.525, 5.152, 17.69], [7.589, 10.36, 17.897], [7.618, 9.012, 21.576], [9.369, 10.126, 21.861], [7.622, 6.293, 21.376], [9.37, 0.992, 23.333], [2.344, 5.177, 19.738], [0.593, 6.551, 19.203], [5.872, 10.13, 21.864], [7.629, 3.763, 21.567], [2.373, 3.433, 23.377], [0.631, 1.265, 19.269], [5.865, 2.386, 19.459], [5.919, 3.853, 18.078], [9.338, 5.149, 19.614], [0.624, 6.294, 21.374], [5.877, 4.88, 21.852], [5.873, 0.995, 23.34], [0.621, 7.536, 22.964], [9.4, 10.394, 19.688], [4.123, 7.538, 22.964], [4.154, 2.492, 17.597], [9.368, 8.681, 23.388], [5.938, 5.134, 19.716], [9.419, 3.868, 17.884], [2.362, 7.636, 19.316], [7.622, 6.502, 19.242], [0.622, 2.29, 22.958], [2.372, 6.238, 23.33], [4.126, 3.762, 21.566], [2.372, 0.991, 23.331], [0.62, 1.043, 21.374], [5.874, 7.662, 19.635], [7.663, 1.324, 19.246], [7.619, 7.537, 22.965], [7.462, 7.893, 17.639], [2.312, 3.915, 18.096], [2.372, 10.125, 21.859], [5.878, 9.088, 18.237], [4.121, 6.524, 19.257], [5.165, 7.543, 14.131], [0.611, 10.395, 17.78], [2.417, 2.408, 19.477], [9.602, 3.939, 15.765], [4.13, 1.043, 21.376], [2.372, 8.68, 23.386], [4.104, 1.182, 19.254], [3.826, 1.66, 14.993], [7.62, 1.043, 21.377], [0.624, 3.763, 21.564], [5.869, 8.684, 23.393], [2.376, 4.877, 21.852], [9.373, 6.24, 23.332], [5.875, 3.437, 23.379], [1.205, 1.043, 15.691], [0.674, 5.134, 17.781], [0.137, 5.764, 13.973], [6.69, 6.451, 15.643], [4.462, 9.852, 14.931], [2.178, 9.21, 15.795], [3.911, 7.793, 11.849], [1.762, 4.049, 13.928], [1.001, 4.287, 11.376], [5.476, 3.736, 15.884], [7.784, 6.668, 10.227], [0.387, 7.837, 15.126], [6.84, 0.19, 15.223], [7.915, 5.001, 14.142], [1.376, 6.792, 11.717], [7.46, 2.724, 14.902], [7.646, 2.649, 17.581]]}, "notes_on_the_results": {"known_limit": "Where our DFT code holds a lanthanide's 4f shell in the core, it uses pslibrary's PAW files with an added f projector. That projector was set by agreement with VASP, so a repeat in VASP isn't wholly independent. "}, "run_times": ["melt and quench of 2 cells with the learned potential PET-MAD, 64 runs (161 atoms): 2,515 to 6,656 s each on 4 vCPUs (AMD EPYC, Intel Xeon).", "r²SCAN relaxation in our DFT code, 128 runs (161 atoms): 128 to 1,848 s each on 16 vCPUs (AMD EPYC, Intel Xeon).", "HSE06 single point in our DFT code, 4 runs (161 atoms): 502 to 836 s each on 16 vCPUs (AMD EPYC, Intel Xeon)."]}